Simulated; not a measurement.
{"formula": "In3Ga11", "space_group": "Immm", "property": "plasma frequency and Fermi velocity", "method": {"name": "r²SCAN", "program": "The DFT code and BoltzTraP2 26.3.1", "known_error": "In our tests on 28 metals, its plasma frequencies missed the measured ones by 13% in the median and were mostly too high, most of all in the magnets Fe and FeSn, at 1.7 and 2.6 times the measured."}, "notes": ["BoltzTraP2 interpolated the bands from 6336 irreducible k-points. The sums over the Fermi surface are at 300 K, without spin–orbit coupling. The plasma frequency is Drude's, unscreened. All electrons are taken to have one mean free path λ, which isn't calculated. Correlations that make electrons heavier are left out."], "caution": "The crystal's structure or ground state is in some doubt; see the notes after the results.", "values": {"plasma_frequency_eV": 6.85, "rms_fermi_velocity_1e5_m_per_s": 9.49, "resistivity_times_mean_free_path_1e-16_ohm_m2": 10.9, "lowest_plasma_frequency_eV": 5.76, "highest_plasma_frequency_eV": 8.0, "resistivity_times_mean_free_path_along_best_axis_1e-16_ohm_m2": 8.7, "resistivity_times_mean_free_path_along_worst_axis_1e-16_ohm_m2": 14.0}, "structure": {"cell": {"a": 4.836, "b": 8.982, "c": 12.975}, "sites": [["In", "2a", 0, 0, 0], ["In", "4i", 0, 0, 0.2737], ["Ga", "2d", 0.5, 0, 0.5], ["Ga", "4h", 0, 0.1536, 0.5], ["Ga", "8l", 0, 0.2892, 0.1454], ["Ga", "8l", 0, 0.357, 0.3528]], "relaxed_in": "r²SCAN", "starting_structure": "a calculated one from the Alexandria database"}, "ground_state": {"method": "r²SCAN", "program": "dft", "energy_above_hull_meV_per_atom": 95, "magnetic_order": "none"}, "notes_on_the_results": {"notes": ["The plasma frequency is 8.00 eV along a, 6.59 along b and 5.76 along c, with a root mean square of 6.85. On their own k-mesh, these sums have 0.40 states per eV and atom at the Fermi level.", "The resistivity times λ is 8.70 × 10⁻¹⁶ Ω m² along a, 11.3 along b and 14.0 along c, with a harmonic mean of 10.9.", "The remaining notes are on the crystal's structure and ground state.", "Started from a learned potential's guess instead, DFT relaxes the crystal into another form, with space group Immm and 19.99 Å³ per atom, which is 15 meV per atom lower, and which the energy above the hull doesn't count.", "Another structure of this formula, one from Alexandria in space group Immm too but with its atoms arranged differently, lies 7 meV per atom below the crystal."]}, "run_times": {"this_property": ["r²SCAN single point with band energies, 15 runs (14 atoms, 192 k-points): from 10 s (bands at 54 k-points) to 84 s (bands at 1,584 k-points) on 16 vCPUs, summing to 12 min.", "BoltzTraP2, band interpolation and Boltzmann transport, 5 runs (14 atoms, 10 bands): from 10 s (54 irreducible k-points) to 42 s (2,349 irreducible k-points) on 4 vCPUs (AMD EPYC), summing to 1.7 min.", "BoltzTraP2, band interpolation and Boltzmann transport (14 atoms, 10 bands, 6,336 irreducible k-points): 2.2 min on 32 vCPUs (Intel Xeon).", "Together these used 4.4 vCPU-hours."]}}